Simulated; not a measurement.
{"material": "amorphous As₁₉Ge₆Te₆₈Se₇", "family": "selector and phase-change alloys", "design": {"base": "Te", "second": "Ge", "second_percent": 6, "third": "Se", "third_percent": 7, "fourth": "As", "fourth_percent": 19}, "nominal_atomic_percent": {"As": 19.0, "Ge": 6.0, "Se": 7.0, "Te": 68.0}, "method": "One cell of this glass, which learned potentials quenched from the melt and DFT then relaxed. One cell's values scatter about the glass's. The melts were cooled under a load, which was chosen to bring six trial glasses near their measured densities. So fast a quench leaves more disorder than a real glass has, and the composition may really crystallise or unmix. VASP then calculated the cells in r²SCAN+rVV10 at one k-point, without spin. A cell counts as relaxed if no force is over 0.15 eV/Å. A learned potential proposes how the ions follow a strain or a field, and directions in which it slides are pinned. That can leave one cell's modulus a fifth too high. The moduli are Voigt's averages, an upper bound. Neighbours are counted within 0.4 Å of the sum of their covalent radii but not across four-membered rings, and their means are over the atoms. The mean bond length averages each kind of bond's median. The formation energy is from the elements' crystals and molecules, whose runs had their own cutoff and k-meshes, with no correction. The electrons' responses are plain r²SCAN's. The spectrum is of independent electrons on a finer mesh, with the empty bands raised by HSE06's shift. Tauc's line is fitted where α is 100,000 to 400,000 per cm. The index is at 1550 nm, from that spectrum alone. The index leaves out the defects' absorption, below the Tauc gap or under 0.25 eV in r²SCAN. A nearly gapless cell's index can be a fifth from the others'.", "check_against_measurements": {"summary": "Against measurements on chalcogenide films and glasses, this method's mean error, and its root-mean-square error in a change, were: density 3% low and 4% (32 cases, and 1 with no value); Young's modulus 14% low and 20% (32 cases); index 7% high and 11% (18 cases); dielectric constant κ 4% high and 24% (8 cases, and 2 with no value); Tauc gap 22% low and 29% (27 cases). Over amorphous materials of all sorts, they were 1% high and 2% for 50 bond lengths, and 1% high and 13% for 53 coordination numbers. Between like materials the Tauc gap did no better than predicting no change. There were too few cases to judge dielectric constant κ. No formation energy or thermal conductivity was compared.", "properties": {"density": {"bar": "met", "least_change_taken_as_resolved": "10%"}, "Young's modulus": {"bar": "missed, with an error in a change of 20%, against a bar of 13% and 44% for predicting no change", "least_change_taken_as_resolved": "22%"}, "refractive index": {"bar": "missed, with an error in a change of 11%, against a bar of 3.5% and 22% for predicting no change", "least_change_taken_as_resolved": "13%"}, "mean bond length": {"bar": "missed, with an error in a change of 2.7% among films, against a bar of 2% and 22% for predicting no change", "least_change_taken_as_resolved": "4%"}, "mean coordination number": {"bar": "missed, with an error in a change of 13% (15% among films), against a bar of 10% and 69% for predicting no change", "least_change_taken_as_resolved": "17%"}}, "failed": {"Tauc gap, between like materials": "an error in a change of 29%, against a bar of 9% and 24% for predicting no change"}}, "atoms_in_the_cell": {"As": 18, "Ge": 6, "Se": 7, "Te": 66}, "density_g_per_cm3": 5.466, "youngs_modulus_gpa": 19.861, "mean_coordination": 2.412, "mean_bond_length_angstrom": 2.696, "formation_energy_ev_per_atom": 0.083, "refractive_index": 4.735, "tauc_gap_ev": 0.657, "bulk_modulus_gpa": 16.322, "shear_modulus_gpa": 7.656, "hse06_gap_between_levels_at_gamma_ev": 0.782, "failures": ["It gave no response to a field. Its Born charges missed their sum rule by over 0.1 e an atom, as a stalled run's can, and it is left out."], "structure_from_the_learned_potential": {"cubic_cell_side_angstrom": 14.739, "positions_angstrom": {"As": [[3.551, 7.304, 0.362], [9.356, 9.831, 4.629], [0.393, 5.58, 14.222], [3.33, 6.918, 7.332], [1.718, 8.938, 4.44], [1.134, 9.566, 8.293], [6.892, 7.33, 8.402], [14.635, 11.2, 9.628], [14.391, 13.792, 3.532], [9.006, 9.858, 13.048], [9.765, 13.544, 3.614], [0.265, 8.879, 2.455], [14.388, 2.874, 8.435], [6.309, 5.893, 10.368], [5.526, 2.045, 12.056], [10.429, 0.194, 11.034], [0.172, 3.676, 10.761], [7.639, 7.115, 0.654]], "Ge": [[3.631, 2.402, 8.832], [0.508, 10.396, 6.04], [2.469, 1.506, 1.905], [11.402, 11.66, 10.956], [14.433, 13.111, 8.045], [7.282, 1.148, 4.85]], "Se": [[7.981, 0.191, 2.763], [8.178, 11.735, 3.75], [1.054, 12.761, 6.077], [1.776, 6.077, 1.385], [7.675, 8.252, 4.195], [11.38, 10.257, 12.946], [3.265, 2.432, 11.194]], "Te": [[9.468, 6.913, 2.541], [4.677, 9.072, 6.681], [4.694, 10.108, 2.475], [12.842, 3.022, 12.176], [6.595, 12.353, 7.206], [0.469, 6.906, 5.558], [9.123, 5.978, 8.228], [6.118, 7.989, 12.082], [1.924, 3.913, 7.548], [9.716, 2.638, 6.929], [10.818, 13.046, 1.159], [12.1, 2.078, 3.498], [1.348, 2.17, 14.388], [1.938, 10.342, 1.015], [9.688, 1.59, 13.915], [5.0, 1.704, 1.405], [6.109, 3.088, 8.365], [1.94, 3.09, 3.915], [14.416, 11.347, 14.152], [5.051, 10.987, 14.461], [10.901, 4.152, 10.479], [11.978, 13.593, 7.301], [14.461, 1.391, 4.951], [13.168, 10.789, 2.788], [9.684, 3.018, 1.661], [14.727, 6.312, 10.184], [5.155, 5.426, 6.193], [12.335, 10.023, 9.062], [6.928, 4.561, 0.508], [13.293, 7.465, 14.468], [4.808, 7.25, 2.683], [11.624, 1.173, 8.809], [6.748, 0.873, 10.046], [2.056, 13.722, 2.461], [2.613, 11.686, 11.439], [10.724, 7.884, 6.984], [7.358, 9.463, 9.943], [7.987, 3.629, 4.851], [8.99, 10.218, 7.23], [4.683, 4.098, 3.422], [12.669, 10.426, 5.527], [4.913, 14.735, 13.614], [8.5, 14.664, 6.836], [9.076, 12.753, 10.438], [3.121, 0.034, 7.916], [14.014, 3.633, 0.886], [0.852, 0.159, 9.575], [11.731, 4.502, 5.271], [3.405, 10.908, 8.322], [13.294, 6.247, 3.552], [12.69, 13.795, 11.775], [4.713, 0.833, 5.203], [8.83, 10.353, 0.897], [3.664, 6.001, 10.008], [1.418, 13.321, 13.394], [7.316, 12.543, 0.106], [11.244, 5.228, 0.745], [3.189, 8.332, 11.474], [13.035, 5.216, 7.824], [8.837, 3.726, 12.399], [12.982, 0.112, 1.398], [4.951, 12.848, 5.015], [9.05, 7.194, 13.087], [4.74, 5.32, 13.71], [5.267, 12.443, 11.641], [12.905, 8.01, 11.656]]}}, "structure_relaxed_by_dft": {"cubic_cell_side_angstrom": 14.841, "positions_angstrom": {"As": [[3.531, 7.331, 0.373], [9.492, 9.903, 4.664], [0.462, 5.53, 14.324], [3.295, 6.902, 7.398], [1.754, 9.033, 4.506], [1.135, 9.631, 8.331], [7.0, 7.592, 8.579], [14.745, 11.293, 9.657], [14.406, 13.946, 3.545], [9.055, 9.968, 13.226], [9.892, 13.651, 3.695], [0.283, 8.897, 2.498], [14.366, 2.807, 8.401], [6.259, 6.014, 10.467], [5.552, 2.095, 12.055], [10.522, 0.238, 11.14], [0.081, 3.444, 10.756], [7.769, 7.131, 0.604]], "Ge": [[3.62, 2.405, 8.837], [0.486, 10.479, 6.071], [2.492, 1.502, 1.951], [11.51, 11.725, 11.091], [14.52, 13.218, 8.078], [7.279, 1.156, 4.847]], "Se": [[8.157, 0.243, 2.805], [8.294, 11.859, 3.88], [1.034, 12.848, 6.11], [1.812, 6.03, 1.408], [7.892, 8.285, 4.082], [11.444, 10.261, 13.035], [3.284, 2.456, 11.208]], "Te": [[9.729, 6.981, 2.381], [4.76, 9.015, 6.916], [4.804, 10.192, 2.453], [12.879, 2.809, 12.248], [6.676, 12.421, 7.263], [0.527, 6.986, 5.713], [9.121, 5.934, 8.513], [6.022, 8.05, 12.232], [1.853, 3.923, 7.643], [9.682, 2.778, 6.909], [10.907, 13.137, 1.215], [12.185, 2.165, 3.591], [1.276, 2.11, 14.58], [1.926, 10.418, 1.052], [9.732, 1.72, 13.97], [5.056, 1.79, 1.424], [6.085, 3.215, 8.42], [2.094, 3.094, 3.986], [14.565, 11.37, 14.259], [5.068, 11.108, 14.577], [11.043, 4.193, 10.55], [12.08, 13.774, 7.346], [14.58, 1.415, 4.933], [13.32, 10.823, 2.873], [9.815, 3.24, 1.516], [0.059, 6.128, 10.437], [5.194, 5.451, 6.226], [12.433, 10.124, 9.163], [7.065, 4.57, 0.415], [13.573, 7.555, 14.486], [4.893, 7.361, 2.609], [11.634, 1.243, 8.867], [6.728, 0.918, 10.028], [1.976, 13.815, 2.512], [2.596, 11.858, 11.387], [10.784, 7.766, 7.229], [7.194, 9.707, 10.163], [7.875, 3.695, 4.876], [8.976, 10.037, 7.261], [4.775, 4.078, 3.268], [12.743, 10.368, 5.565], [4.973, 0.01, 13.583], [8.572, 0.023, 6.833], [9.241, 12.868, 10.521], [3.115, 0.038, 7.895], [14.065, 3.683, 0.929], [0.844, 0.186, 9.592], [11.766, 4.532, 5.424], [3.421, 10.994, 8.37], [13.5, 6.31, 3.729], [12.768, 13.921, 11.87], [4.699, 0.764, 5.246], [8.873, 10.379, 0.98], [3.613, 6.027, 10.034], [1.37, 13.395, 13.424], [7.404, 12.575, 0.144], [11.432, 5.388, 0.526], [3.186, 8.367, 11.526], [13.134, 5.231, 7.866], [8.903, 3.857, 12.42], [12.973, 0.186, 1.43], [4.977, 12.888, 5.105], [9.062, 7.29, 13.077], [4.784, 5.394, 13.797], [5.265, 12.61, 11.772], [13.064, 7.839, 11.692]]}}, "run_times": ["melt and quench on a learned NEP in LAMMPS, and an anneal on PET-MAD-S 1.6, 6 runs (97 to 103 atoms): 969 to 1,977 s each on 4 vCPUs (AMD EPYC).", "r²SCAN+rVV10 relaxation in VASP, 6 runs (97 to 103 atoms): 747 to 3,334 s each on 16 vCPUs (AMD EPYC).", "r²SCAN response to a field in VASP, 3 runs (97 to 103 atoms): 3,437 to 6,489 s each on 16 vCPUs (AMD EPYC, Intel Xeon).", "r²SCAN+rVV10 elastic constants in VASP, 6 runs (97 to 103 atoms): 1,403 to 2,009 s each on 16 vCPUs (AMD EPYC, Intel Xeon).", "HSE06 levels in VASP, 4 runs (97 to 103 atoms): 189 to 329 s each on 16 vCPUs (AMD EPYC, Intel Xeon).", "r²SCAN optical spectrum in VASP, 4 runs (97 to 103 atoms): 540 to 1,028 s each on 16 vCPUs (AMD EPYC, Intel Xeon).", "r²SCAN+rVV10 force constants in VASP (103 atoms): 908 s on 16 vCPUs (AMD EPYC).", "r²SCAN response to a field in VASP, with no result: 145 s on 16 vCPUs (AMD EPYC)."]}